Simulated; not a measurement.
{"formula": "YPt4Cu", "space_group": "F-43m", "property": "orbital make-up of the electronic states", "method": {"name": "r²SCAN, with Löwdin's projections of the states", "program": "our DFT code", "known_error": "In our tests on 61 crystals, our DFT code and VASP agreed within 0.05 eV on a centre and 1 point on a share nine times in ten, but another choice of orbitals often changes a share by 10 to 60% of itself, and typically moves a centre by 0.1 eV, or by 0.3 for an early metal's d and 0.7 for a metal's p."}, "notes": ["Our DFT code projects the states on free atoms' orbitals, made orthogonal by Löwdin's method, and our own script averages over energy, so counts and shares are approximate.", "A shell's centre is the mean energy of the middle 80% of its filled states, over all its element's atoms, and its marks are the means around their 10% and 90% points. Its count includes its share of the bonds, so a formally empty shell has one too.", "Energies are from the Fermi level, and states are counted down to −12 eV, or −17 for Y 4d. A shell may have gaps between its marks, so its centre is a mean and needn't be a level. Weight in a distant band can pull a mark far out, and the centre too.", "Densities of states are of both spins, and are converged to about 5%, except beside narrow peaks and in dips. Those at the Fermi level are averaged over about 0.1 eV, so beside a steep edge they take in its tail.", "The rest of the states lies in shells that aren't named, such as most elements' outer s, or in no orbital, as between the atoms. Most metals' empty p shells aren't projected on, so their neighbours' counts and shares take in part of that weight.", "The d shell of Y is wide enough to take in part of the neighbours' states, so its weight in the filled states and at the Fermi level can be too high.", "These states are calculated without spin–orbit coupling, which would split Pt 5d."], "structure": {"cell": {"a": 7.463}, "sites": [["Y", "4a", 0, 0, 0], ["Pt", "16e", 0.6243, 0.6243, 0.6243], ["Cu", "4c", 0.25, 0.25, 0.25]], "relaxed_in": "r²SCAN", "starting_structure": "a calculated one from the Alexandria database"}, "values": {"filled_shells": {"Y 4d": {"electrons_per_atom": 2.1, "centre_eV": -2.9, "lower_mark_eV": -5.7, "upper_mark_eV": -0.3}, "Pt 5d": {"electrons_per_atom": 9.0, "centre_eV": -3.36, "lower_mark_eV": -5.7, "upper_mark_eV": -1.1}, "Cu 3d": {"electrons_per_atom": 9.8, "centre_eV": -1.87, "lower_mark_eV": -3.0, "upper_mark_eV": -1.3}}, "states_at_the_fermi_level_per_eV_per_atom": 0.68, "mean_states_per_eV_per_atom_in_ranges_from_the_fermi_level": {"−1.5 to 0 eV": 1.21, "−0.3 to 0 eV": 0.82, "0 to 0.3 eV": 0.44, "0 to 1.5 eV": 0.37}, "shares_at_the_fermi_level_percent": {"Pt 5d": 62, "Y 4d": 13, "Cu 3d": 2, "the rest": 24}, "states_at_the_fermi_level_per_eV_per_atom_of_its_element": {"Y 4d": 0.52, "Pt 5d": 0.63, "Cu 3d": 0.065}}, "ground_state": {"method": "r²SCAN", "program": "our DFT code", "energy_above_hull_meV_per_atom": 78, "magnetic_order": "none"}, "notes_on_the_results": {"notes": ["Within 1.5 eV of the Fermi level the density of states, per eV and atom and averaged over about 0.1 eV, is highest (3.06) at −1.45 eV. It stays above half of that from −2.23 to −1.07 eV, which reaches beyond those 1.5 eV. Within 1.5 eV of the Fermi level it is lowest (0.29) at +1.05 eV."]}, "run_times": {"this_property": ["Our DFT code, r²SCAN single point with density of states (6 atoms, 8×8×8 k-mesh, 15×15×15 k-mesh for the density of states): 48 s on 4 vCPUs (Intel Xeon)."]}}